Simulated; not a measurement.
{"series": "XPS lines: The electrode's outermost C site at interface 1, in a stack of amorphous HfO₂ between Ti₃AlC(001) electrodes, by what takes it", "what_changes": "what takes it. The atom with the hole differs too, as each member says", "about": "These values are gathered from the members' own records, and the series may have further members that aren't given here. A pair of members is compared in the methods that have both. The methods disagree on it if two put it in opposite orders, each by more than any stated margin, and it's otherwise too close to tell if one is within that margin. Signs are counted likewise. A percentage is null where the mean size is within the margin. Agreement between methods doesn't show that they're right.", "quantities": [{"quantity": "the change that the defect makes in an atom's O 1s binding energy, in eV", "methods_and_checks": ["XPS binding energies by ΔSCF in VASP 6.6.1, with plane waves to 420 eV and PAW potentials, in the meta-GGA r²SCAN, the meta-GGA LAK and the GGA PBEsol, each self-consistent. A binding energy is the total energy with one core electron taken from one atom, less the ground state's, with the atoms held. The valence electrons relax about the hole. The hole is spherical and has no spin, and the other core electrons are frozen, so there are no multiplets, spin–orbit splittings, satellites or widths. The structures were relaxed beforehand in our DFT code's r²SCAN. The runs have the one k-point (¼, ¼, 0), 0.2 eV of Gaussian smearing and no spin. The electron goes to the Fermi level, so the cell stays neutral. The hole's periodic images are removed by this study's own model of a Gaussian charge between grounded plates, with the oxide's calculated optical permittivity. The metal's electrons screen the hole, partly on its own atom, whose gain is counted in the bands within about 1 eV of the Fermi level. Holes are made only in the metal and within about 5.5 Å of it, since in so small a cell a further one and its images can pull the oxide's conduction band down to the Fermi level. The defect has the lowest form that a search found near its site, from starts that were built by rule or proposed by learned potentials. It's named as it was built, and its bonds show what it became. Only a few of the added and near atoms have a hole. Most near ones were picked for a bond to an added atom or for the largest change of their potential in our DFT code, so they aren't typical. The Fermi level sets its charge. Its own images are removed by that model too, with the static permittivity and a charge that is fitted to the far atoms' levels. Each binding energy is calculated as a difference from the same line in a gas, and put on an absolute scale by the measured O 1s at 539.9 eV in H₂O (as given in Huang, J. Chem. Theory Comput., 20, 7990, 2024). A shift uses no measured value. Against measurements, this study's HSE06 values (r²SCAN's at metals) were off on average by 0.32 eV (28.4%) in 55 shifts of atoms at interfaces or defects (with the right sign in 50 of the 51 of 0.3 eV or more), 0.33 eV (12.1%) in 16 shifts between layers (with the right sign in 16 of the 16 of 0.3 eV or more) and 0.42 eV (42% of a typical shift of 1 eV) in 38 lines counted from another element's or from a metal's Fermi level. Our marks are 25% with nine right signs in ten for each of the first two groups, and 0.5 eV for the third. By those, the first misses. Without GeO₂'s values, whose miss led us to change Ge's PAW file, the first group was 0.29 eV (26.6%) off, and the first misses. 49 more measured values have no calculated one. A measured peak's assignment to a bonding is itself often inferred, and some were measured on another shell, as Ga's and Ge's 3d. Of the shifts in the first two groups, O's 12 were 0.50 eV (32.1%) off. As a test of the frozen core, HSE06's shifts between gas molecules were set against all-electron ΔSCF in PySCF: O 1s was, on average over 15 shifts, 0.02 eV (1%) off. Each value is one atom's, in one small model, and atoms of one bonding differ by a few tenths of an eV in a glass. The core is frozen but for the hole."], "members": [{"member": "O in place of C (built at C66), 2.0 Å into the electrode from the electrode's outer plane at interface 1: O218, 4.1 Å from the defect's centre, with bonds to two Hf and one Ti", "r²SCAN": 0.07, "LAK": 0.07, "PBEsol": 0.08}, {"member": "a vacancy of C (built at C66), 2.0 Å into the electrode from the electrode's outer plane at interface 1: O218, 4.1 Å from the defect's centre, with bonds to two Hf and one Ti", "r²SCAN": -0.03, "LAK": -0.05, "PBEsol": -0.01}], "agreement": {"margin": 0.1, "all methods": {"on_each_member's_sign": {"agree": 0, "disagree": 0, "too_close_to_tell": 2}, "on_each_pair's_order": {"agree": 0, "disagree": 0, "too_close_to_tell": 1}}, "LAK against r²SCAN": {"on_each_member's_sign": {"agree": 0, "disagree": 0, "too_close_to_tell": 2}, "on_each_pair's_order": {"agree": 0, "disagree": 0, "too_close_to_tell": 1}, "mean_difference": -0.01, "mean_absolute_difference_as_percent_of_the_mean_size": null, "mean_absolute_difference_in_changes_between_members_as_percent_of_their_mean_size": null}, "PBEsol against r²SCAN": {"on_each_member's_sign": {"agree": 0, "disagree": 0, "too_close_to_tell": 2}, "on_each_pair's_order": {"agree": 0, "disagree": 0, "too_close_to_tell": 1}, "mean_difference": 0.015, "mean_absolute_difference_as_percent_of_the_mean_size": null, "mean_absolute_difference_in_changes_between_members_as_percent_of_their_mean_size": null}}}, {"quantity": "the change that the defect makes in an atom's Ti 2p binding energy, in eV", "methods_and_checks": ["XPS binding energies by ΔSCF in VASP 6.6.1, with plane waves to 420 eV and PAW potentials, in the meta-GGA r²SCAN, the meta-GGA LAK and the GGA PBEsol, each self-consistent. A binding energy is the total energy with one core electron taken from one atom, less the ground state's, with the atoms held. The valence electrons relax about the hole. The hole is spherical and has no spin, and the other core electrons are frozen, so there are no multiplets, spin–orbit splittings, satellites or widths. The structures were relaxed beforehand in our DFT code's r²SCAN. The runs have the one k-point (¼, ¼, 0), 0.2 eV of Gaussian smearing and no spin. The electron goes to the Fermi level, so the cell stays neutral. The hole's periodic images are removed by this study's own model of a Gaussian charge between grounded plates, with the oxide's calculated optical permittivity. The metal's electrons screen the hole, partly on its own atom, whose gain is counted in the bands within about 1 eV of the Fermi level. Holes are made only in the metal and within about 5.5 Å of it, since in so small a cell a further one and its images can pull the oxide's conduction band down to the Fermi level. The defect has the lowest form that a search found near its site, from starts that were built by rule or proposed by learned potentials. It's named as it was built, and its bonds show what it became. Only a few of the added and near atoms have a hole. Most near ones were picked for a bond to an added atom or for the largest change of their potential in our DFT code, so they aren't typical. The Fermi level sets its charge. Its own images are removed by that model too, with the static permittivity and a charge that is fitted to the far atoms' levels. Each binding energy is calculated as a difference from the same line in a gas, and put on an absolute scale by the measured Ti 2p₃/₂ at 465.4 eV in TiCl₄ (as given in Kahk, Faraday Discuss., 236, 364, 2022). A shift uses no measured value. Against measurements, this study's HSE06 values (r²SCAN's at metals) were off on average by 0.32 eV (28.4%) in 55 shifts of atoms at interfaces or defects (with the right sign in 50 of the 51 of 0.3 eV or more), 0.33 eV (12.1%) in 16 shifts between layers (with the right sign in 16 of the 16 of 0.3 eV or more) and 0.42 eV (42% of a typical shift of 1 eV) in 38 lines counted from another element's or from a metal's Fermi level. Our marks are 25% with nine right signs in ten for each of the first two groups, and 0.5 eV for the third. By those, the first misses. Without GeO₂'s values, whose miss led us to change Ge's PAW file, the first group was 0.29 eV (26.6%) off, and the first misses. 49 more measured values have no calculated one. A measured peak's assignment to a bonding is itself often inferred, and some were measured on another shell, as Ga's and Ge's 3d. As a test of the frozen core, HSE06's shifts between gas molecules were set against all-electron ΔSCF in PySCF: Ti 2p was, in one shift, 0.29 eV (7%) too large. Each value is one atom's, in one small model, and atoms of one bonding differ by a few tenths of an eV in a glass. The core is frozen but for the hole."], "members": [{"member": "O in place of C (built at C66), 2.0 Å into the electrode from the electrode's outer plane at interface 1: Ti65, bonded to the added O, with bonds to four Al, one C and one O", "r²SCAN": 0.07, "LAK": 0.06, "PBEsol": 0.09}, {"member": "a vacancy of C (built at C66), 2.0 Å into the electrode from the electrode's outer plane at interface 1: Ti46, 2.1 Å from the defect's centre, with bonds to four Al, four Ti and one C", "r²SCAN": -0.23, "LAK": -0.27, "PBEsol": -0.18}], "agreement": {"margin": 0.1, "all methods": {"on_each_member's_sign": {"agree": 1, "disagree": 0, "too_close_to_tell": 1}, "on_each_pair's_order": {"agree": 1, "disagree": 0}}, "LAK against r²SCAN": {"on_each_member's_sign": {"agree": 1, "disagree": 0, "too_close_to_tell": 1}, "on_each_pair's_order": {"agree": 1, "disagree": 0}, "mean_difference": -0.025, "mean_absolute_difference_as_percent_of_the_mean_size": 16.7, "mean_absolute_difference_in_changes_between_members_as_percent_of_their_mean_size": 10.0}, "PBEsol against r²SCAN": {"on_each_member's_sign": {"agree": 1, "disagree": 0, "too_close_to_tell": 1}, "on_each_pair's_order": {"agree": 1, "disagree": 0}, "mean_difference": 0.035, "mean_absolute_difference_as_percent_of_the_mean_size": 23.3, "mean_absolute_difference_in_changes_between_members_as_percent_of_their_mean_size": 10.0}}}]}